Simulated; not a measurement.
{"formula": "HfB2", "space_group": "P6/mmm", "property": "dilute substitutional solute", "of": {"solute": "O", "on_the_site_of": "B"}, "method": {"name": "r²SCAN supercell, relaxed in a fixed cell and corrected for its strain", "program": "dft", "known_error": "In pure non-magnetic metals, plain r²SCAN missed 22 measured heats of solution by 0.13 eV on average and up to 0.5, 32 changes of volume by 0.6 Å³ and up to 3.8, with transition metals' the worst, and 18 bindings with a vacancy by 0.07 eV and up to 0.2, and all three heats at saturation were 0.3 to 0.7 eV too high; no compound was checked."}, "notes": ["One atom of O took the place of one of B in a supercell of 81 atoms that repeats every 9.4 Å, and the atoms were relaxed in the fixed cell.", "The values leave out spin–orbit coupling."], "values": {"replaces": "B", "heat_of_solution_from_its_element_eV": 0.34, "chemical_potential_of_the_replaced_atom_for_that_heat_from_its_element_eV": -1.6, "heat_of_solution_at_saturation_eV": 6.04, "change_of_volume_Å3_per_solute_atom": 5.6}, "structure": {"cell": {"a": 3.136, "c": 3.479}, "sites": [["Hf", "1a", 0, 0, 0], ["B", "2d", "1/3", "2/3", 0.5]], "relaxed_in": "r²SCAN", "starting_structure": "a measured one from the Crystallography Open Database"}, "ground_state": {"method": "r²SCAN", "program": "dft", "energy_above_hull_meV_per_atom": 0, "magnetic_order": "none"}, "notes_on_the_results": {"notes": ["Its heat of solution on B is 0.34 eV, counted from O₂ molecules. That is for the growth of the host that favours the solute most, with a chemical potential, counted from the element at 0 K, of −1.60 eV for B, in equilibrium with elemental Hf. At saturation the heat on B is 6.04 eV, with chemical potentials, counted from the elements at 0 K, of −5.67 eV for O and −1.57 eV for B, in equilibrium with solid HfO₂ from the Materials Project. The higher the heat at saturation, the less dissolves there. The other elements' sites weren't calculated, and may be cheaper.", "Relaxing moves the nearest atoms: 3 B by 0.17 to 0.30 Å outwards. The O ends 0.72 Å off the site, and as nearest neighbours has 1 B at 1.39 Å. By the cell's stress and the host's bulk modulus, each atom of O would swell the crystal by 5.6 Å³, or 57% of a mean atom's volume. For the fixed cell's strain, 0.02 eV has been taken off its energy there. This state has no moments, and no run started with one on the solute.", "No site between the atoms was calculated. The cell was relaxed again after the O had been pushed 0.3 Å off its place, so that no symmetry could hold it. That lowered the cell's energy by 1.47 eV for the lone O on B, and the results above are for that form. A lower form may still have been missed. Zero-point motion and the entropy of vibrations are left out."]}, "run_times": {"this_property": ["Choice of a supercell: 2 s on 16 vCPUs (Intel Xeon).", "r²SCAN single point (3 atoms, 18×18×18 k-mesh): 6 s on 4 vCPUs (Intel Xeon 6975P-C).", "r²SCAN single point, 2 runs (3 atoms, 18×18×18 k-mesh): 10 s each on 4 vCPUs (AMD EPYC).", "r²SCAN single point, 2 runs (81 atoms, 6×6×6 k-mesh): 2.1 to 7.4 min each on 16 vCPUs (AMD EPYC).", "r²SCAN relaxation in a fixed cell, 4 runs (81 atoms, 3×3×3 k-mesh): from 32 s (4 steps) to 3.1 min (12 steps) on 16 vCPUs (AMD EPYC), summing to 5.5 min.", "Together these used 4.0 vCPU-hours.", "Its runs, timed or not, include those on the perfect crystal, but not any shared ones behind its elements' energies and its competing phases."]}}